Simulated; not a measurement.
{"reaction": "PMe2(NHtBu) → PMe2 + NHtBu", "what": "Loss of NHtBu from (tert-butylamino)dimethylphosphine as a radical, in the gas", "ligands": {"Me": "methyl", "NHtBu": "tert-butylamido"}, "about": "Each species is calculated as one uncharged molecule in vacuum, in its lowest form found, whatever its form in a real solid, liquid or vapour. Molecules are chosen to fill series, and some have never been made.", "series": ["Loss of NHtBu from MMe2(NHtBu) as a radical, in the gas", "Loss of X from PMe2X as a radical, in the gas", "Loss of NHtBu from P(NHtBu)Z2 as a radical, in the gas"], "method": {"program": "The DFT code, in Gaussian basis sets, with all electrons and scalar relativity (X2C).", "structures": "Shapes, conformers and spins were searched with the learned potential OrbMol-v2. The lowest few of each spin were then relaxed in PBE0-D3(BJ), which also gave the harmonic vibrations. That used x2c-TZVPPall on C and H, and the energies' basis on other atoms.", "energies": "Single points on those structures, each with a search for lower electronic states, in x2c-TZVPPall (quadruple zeta from K on) with added diffuse functions, and with no counterpoise correction. Open shells are unrestricted, and so is a singlet where that lowers it. Each species has the spin that is lowest in ωB97M-V, which is the main method. ωB97M(2) is a double hybrid.", "CCSD(T)": "On restricted Hartree–Fock orbitals, in x2c-TZVPPall, plus MP2's change on going to x2c-QZVPPall with added diffuse functions. Hf to Hg instead have cc-pwCVTZ-PP and cc-pwCVQZ-PP, with core potentials. The valence is correlated, with any shells just under it, and the rest is frozen. It isn't extrapolated to a complete basis.", "thermal_terms": "An ideal gas at 1 bar, of rigid rotors with PBE0-D3(BJ)'s unscaled harmonic vibrations. The entropy of modes under about 100 cm⁻¹ is damped by Grimme's formula. Only one conformer counts, so entropies and free energies of floppy molecules are rough. All the methods share these terms, and the spin–orbit shift.", "charges_and_bond_orders": "Intrinsic charges and spin populations come from the DFT code's own form of intrinsic atomic orbitals, and bond orders are Wiberg–Mayer indices in similar orbitals.", "spin_orbit_coupling": "Only degenerate radicals' first-order lowering is counted, from their PBE0 orbitals, or for a free atom from the DFT code's built-in PBE atom."}, "check_against_measurements": "This reaction counts as unchecked, as the check had too few cases like it. On 36 measured main-group bond enthalpies (nearly all to H, halogens or alkyls, and none of them to Ga or In), ωB97M-V is off by a mean of 10 kJ/mol (3.1%), and passes the marks that were set beforehand.", "check_of_the_search": "Of 139 random reactions that were searched again, with 2.5 times the effort and other random starts, 0 of 263 species and 2 of 32 saddles came out over 4 kJ/mol lower. The largest fall in a barrier was 41 kJ/mol (13%). The reaction enthalpies moved by a mean of 0.1 kJ/mol (0.04%). That leaves out 1 whose repeat hadn't ended.", "products_less_reactants": {"enthalpy_at_298_K_kJ_per_mol": {"ωB97M-V": 322.7, "PBE0-D3(BJ)": 304.4, "r²SCAN-D4": 287.7, "ωB97M(2)": 325.4, "CCSD(T)": 316.3}, "agreement": "The 5 values agree on its sign. They span 38 kJ/mol, or 12% of ωB97M-V's.", "its_parts_kJ_per_mol": {"ωB97M-V electronic energy": 336.5, "spin–orbit shift": 0.0, "PBE0-D3(BJ) zero-point energy": -16.8, "heating to 298 K": 3.0}, "PBE0-D3(BJ)_entropy_at_298_K_J_per_mol_K": 193, "ωB97M-V_Gibbs_energy_at_1_bar_kJ_per_mol": {"298 K": 265, "500 K": 225, "700 K": 185}, "D3(BJ)_dispersion's_part_of_PBE0's_value_kJ_per_mol": 16.7}, "the_broken_bond_in_PBE0-D3(BJ)": {"ligand": "NHtBu", "distances_Å": {"P–N": 1.703}, "bond_order": 0.95, "relaxed_force_constant_N_per_m": 350, "ligand's_intrinsic_charge_e": -0.3, "ligand's_Bader_charge_e": -0.71, "electronic_energy_to_part_the_unrelaxed_fragments_kJ_per_mol": 328, "their_relaxation_afterwards_kJ_per_mol": {"the rest": -1, "the ligand": -10}}, "ceilings_on_the_rate": {"method": "A rough ceiling, as no path was searched: the equilibrium constant, times the rate at which the two products would rejoin if every collision of hard spheres 5 Å across did so, and at most kT/h. A barrier to rejoining, a change of spin or the need to line up makes the real rate lower, perhaps by powers of ten. It's the forward rate alone, in the high-pressure limit, so a small molecule at a reactor's pressure can be far slower, and a surface far faster. The rates aren't checked against measurements, and an error of 10 kJ/mol changes one 8-fold at 300 °C. The methods share their entropies, whose error can be tenfold too, and isn't in the spread.", "200 °C": {"log10_of_the_rate_per_s": {"ωB97M-V": -15.6, "PBE0-D3(BJ)": -13.6, "r²SCAN-D4": -11.7, "ωB97M(2)": -15.9, "CCSD(T)": -14.9}, "spread_across_methods_in_powers_of_ten": 4.2, "in_ωB97M-V": {"set_by": "the products' parting", "ΔH_kJ_per_mol": 322, "log10_of_the_prefactor_of_exp(−ΔH/RT)_per_s": 19.9}}, "300 °C": {"log10_of_the_rate_per_s": {"ωB97M-V": -9.4, "PBE0-D3(BJ)": -7.7, "r²SCAN-D4": -6.2, "ωB97M(2)": -9.6, "CCSD(T)": -8.8}, "spread_across_methods_in_powers_of_ten": 3.4, "in_ωB97M-V": {"set_by": "the products' parting", "ΔH_kJ_per_mol": 321, "log10_of_the_prefactor_of_exp(−ΔH/RT)_per_s": 19.9}}, "400 °C": {"log10_of_the_rate_per_s": {"ωB97M-V": -5.0, "PBE0-D3(BJ)": -3.6, "r²SCAN-D4": -2.3, "ωB97M(2)": -5.2, "CCSD(T)": -4.5}, "spread_across_methods_in_powers_of_ten": 2.9, "in_ωB97M-V": {"set_by": "the products' parting", "ΔH_kJ_per_mol": 320, "log10_of_the_prefactor_of_exp(−ΔH/RT)_per_s": 19.8}}}, "species": [{"species": "PMe2(NHtBu)", "name": "(tert-butylamino)dimethylphosphine", "formula": "C6H16NP", "spin": "singlet", "starts_relaxed": {"by the learned potential": 32, "by DFT, until clearly higher": 1}, "in_PBE0-D3(BJ)": {"bonds_to_the_centre": [{"ligand": "Me", "count": 1, "distances_Å": {"P–C": 1.833}, "bond_order": 0.96, "relaxed_force_constant_N_per_m": 294, "ligand's_intrinsic_charge_e": -0.2}, {"ligand": "Me", "count": 1, "distances_Å": {"P–C": 1.843}, "bond_order": 0.94, "relaxed_force_constant_N_per_m": 276, "ligand's_intrinsic_charge_e": -0.22}, {"ligand": "NHtBu", "count": 1, "distances_Å": {"P–N": 1.703}, "bond_order": 0.95, "relaxed_force_constant_N_per_m": 350, "ligand's_intrinsic_charge_e": -0.3}], "angles_degrees": {"C–P–C": [98], "C–P–N": [99, 104]}, "centre's_charge_e": {"intrinsic": 0.71, "Bader": 1.78}, "dipole_moment_D": 1.4, "highest_filled_level_eV": -6.36, "orbital_gap_eV": 6.13, "zero_point_energy_kJ_per_mol": 561.8, "entropy_at_298_K_J_per_mol_K": 431, "strongest_harmonic_infrared_bands_[cm⁻¹,km/mol]": [[526, 50], [1263, 89], [3033, 58], [3116, 76], [3135, 73]], "atoms_Å": "P 0.000 0.000 0.000; C -1.833 0.001 0.007; H -2.195 -0.621 0.827; H -2.240 1.010 0.125; H -2.196 -0.418 -0.932; C 0.266 0.878 1.598; H -0.063 0.244 2.424; H -0.285 1.822 1.642; H 1.329 1.083 1.733; C 2.747 1.409 -1.060; C 1.515 1.258 -1.954; C 1.404 2.463 -2.879; C 1.637 -0.013 -2.785; N 0.274 1.204 -1.173; H 2.671 2.312 -0.448; H 3.661 1.474 -1.654; H 2.840 0.549 -0.392; H 0.528 2.370 -3.523; H 1.313 3.389 -2.303; H 2.291 2.548 -3.508; H 0.779 -0.112 -3.452; H 2.549 0.011 -3.386; H 1.673 -0.893 -2.142; H -0.063 2.129 -0.936"}}, {"species": "PMe2", "name": "dimethylphosphorus", "formula": "C2H6P", "spin": "doublet", "⟨S²⟩_in_ωB97M-V": 0.753, "starts_relaxed": {"by the learned potential": 16, "by DFT, until clearly higher": 1}, "in_PBE0-D3(BJ)": {"bonds_to_the_centre": [{"ligand": "Me", "count": 2, "distances_Å": {"P–C": 1.839}, "bond_order": 1.02, "relaxed_force_constant_N_per_m": 285, "ligand's_intrinsic_charge_e": -0.17}], "angles_degrees": {"C–P–C": [98]}, "centre's_charge_e": {"intrinsic": 0.34, "Bader": 1.01}, "centre's_intrinsic_spin_population": 0.97, "dipole_moment_D": 1.52, "highest_filled_level_eV": -5.94, "orbital_gap_eV": 3.81, "zero_point_energy_kJ_per_mol": 193.1, "entropy_at_298_K_J_per_mol_K": 293, "strongest_harmonic_infrared_bands_[cm⁻¹,km/mol]": [[718, 21], [967, 27], [1459, 22], [3030, 22], [3103, 15]], "atoms_Å": "P 0.000 0.000 0.000; C 0.549 -0.385 -1.713; H -0.306 -0.633 -2.349; H 1.062 0.476 -2.142; H 1.233 -1.237 -1.720; C -0.792 -1.613 0.393; H -1.197 -1.593 1.405; H -0.068 -2.429 0.323; H -1.608 -1.826 -0.304"}}, {"species": "NHtBu", "name": "tert-butylaminyl radical", "formula": "C4H10N", "smiles": "CC(C)(C)[NH]", "spin": "doublet", "⟨S²⟩_in_ωB97M-V": 0.754}], "run_times": ["search over shapes, conformers and spins, with the learned potential OrbMol-v2, 3 runs (9 to 24 atoms): 14 to 97 s each on 4 vCPUs (AMD EPYC).", "PBE0-D3(BJ) relaxations and vibrations, in the DFT code (24 atoms): 166 s on 8 vCPUs (Intel Xeon).", "single points in four functionals, with PBE0's charges and bond orders, in the DFT code (24 atoms): 258 s on 8 vCPUs (Intel Xeon).", "PBE0-D3(BJ) relaxations and vibrations, in the DFT code, 2 runs (9 to 15 atoms): 48 to 53 s each on 4 vCPUs (AMD EPYC).", "single points in four functionals, with PBE0's charges and bond orders, in the DFT code, 2 runs (9 to 15 atoms): 57 to 65 s each on 4 vCPUs (AMD EPYC).", "CCSD(T) in a triple-zeta basis, and MP2 in a quadruple-zeta one, in the DFT code (24 atoms): 384 s on 32 vCPUs (AMD EPYC).", "CCSD(T) in a triple-zeta basis, and MP2 in a quadruple-zeta one, in the DFT code (9 atoms): 36 s on 8 vCPUs (AMD EPYC).", "CCSD(T) in a triple-zeta basis, and MP2 in a quadruple-zeta one, in the DFT code (15 atoms): 133 s on 16 vCPUs (AMD EPYC).", "PBE0-D3(BJ) single points of the two unrelaxed fragments, in the DFT code (15 atoms): 9 s on 8 vCPUs (AMD EPYC)."]}